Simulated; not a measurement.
{"formula": "LaYCu2O4", "space_group": "P-3m1", "property": "electronic permittivity and Born charges", "method": {"name": "HSE06 perturbation theory, with the ions held, on the structure from r²SCAN", "program": "dft", "known_error": "In our tests of HSE06 on 19 crystals without moments, the electronic permittivity was typically 2% from the measured one, and at worst 35% too low."}, "notes": ["The indices and the reflectance, at normal incidence, hold well below the gap and above the vibrations, and the polarisability is by Clausius and Mossotti's relation. A single permittivity is a mean over directions, and the single index and the reflectance follow from the mean electronic permittivity. The principal indices are listed lowest first, and the birefringence is their spread.", "Tensors have x along a and y in the plane of a and b, and a Born tensor is that of the atom at its site's listed position, with a row for each direction of the field. An element's sites are numbered in the structure's order.", "The structure's stability wasn't tested in HSE06.", "The remaining notes are on the crystal's structure and ground state.", "r²SCAN binds monovalent Cu in oxides too weakly against divalent Cu and the metal, by about 0.1 eV for each Cu atom in our test against measurement. So it makes Cu₂O unstable against CuO and Cu, though the real one is stable.", "r²SCAN puts Cu's and Ag's filled d levels too high, so such a compound's gap is typically 0.8 to 1.5 eV too narrow, and can close."], "values": {"electronic_permittivity": 4.06, "refractive_index": 2.02, "principal_refractive_indices": [1.929, 2.058, 2.058], "birefringence": 0.129, "reflectance_below_the_gap": 0.113, "electronic_polarisability_Å3_per_formula_unit": 16.1, "electronic_permittivity_tensor": [[4.24, 0, 0], [0, 4.24, 0], [0, 0, 3.72]], "born_charges_e": [{"site": "La", "mean": 4.04, "tensor": [[4.47, 0, 0], [0, 4.47, 0], [0, 0, 3.2]]}, {"site": "Y", "mean": 3.88, "tensor": [[4.24, 0, 0], [0, 4.24, 0], [0, 0, 3.18]]}, {"site": "Cu", "mean": 0.37, "tensor": [[-0.11, 0, 0], [0, -0.11, 0], [0, 0, 1.33]]}, {"site": "O1", "mean": -2.22, "tensor": [[-2.19, 0, 0], [0, -2.19, 0], [0, 0, -2.28]]}, {"site": "O2", "mean": -2.11, "tensor": [[-2.04, 0, 0], [0, -2.04, 0], [0, 0, -2.24]]}]}, "structure": {"cell": {"a": 3.696, "c": 11.311}, "sites": [["La", "1a", 0, 0, 0], ["Y", "1b", 0, 0, 0.5], ["Cu", "2d", "1/3", "2/3", 0.2571], ["O", "2d", "1/3", "2/3", 0.0979], ["O", "2d", "1/3", "2/3", 0.4162]], "relaxed_in": "r²SCAN", "starting_structure": "a calculated one from the Open Quantum Materials Database"}, "ground_state": {"method": "r²SCAN", "program": "dft", "energy_above_hull_meV_per_atom": 55, "magnetic_order": "none"}, "run_times": {"this_property": ["HSE06 single point (8 atoms, 36 k-points): 8 s on 16 vCPUs (AMD EPYC).", "HSE06 DFPT permittivity and Born charges with their ground state (8 atoms, 36 k-points, further k-points of its own for the field's response): 26 s on 16 vCPUs (AMD EPYC).", "Together these used 9.1 vCPU-minutes."]}}